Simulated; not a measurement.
{"formula": "RbBH4", "space_group": "F-43m", "property": "the elastic constants, and the bulk, shear and Young's moduli, in a hybrid", "method": {"name": "small strains in a hybrid, starting from the crystal as relaxed in r²SCAN0", "program": "dft", "run_in": "r²SCAN0", "as_run": ["The DFT code strained the relaxed crystal in r²SCAN0. Its stresses are corrected for a coarse k-mesh by runs of r²SCAN."], "in_general": "The crystal is strained slightly along each independent direction, in the hybrid that relaxed it and its own magnetic order. Each cell's atoms are relaxed on a coarse k-mesh, and r²SCAN's change of stress on a fine one corrects for that, except in a magnetic or correlated insulator, or where a strain nearly closes r²SCAN's gap. The moduli are Hill's means at 0 K. The DFT code relaxes the crystal and each strained cell's atoms, and gives the stresses. Our own scripts combine them and fit the constants.", "caveats": ["At room temperature it is cubic, with its BH₄ ions oriented at random. This is an ordered cubic model, in which they all have the same orientation."]}, "notes": ["The DFT code strained the relaxed crystal in r²SCAN0. Its stresses are corrected for a coarse k-mesh by runs of r²SCAN."], "values": {"bulk_modulus_in_GPa": 14, "shear_modulus_in_GPa": 9, "Young's_modulus_in_GPa": 22}, "structure": {"cell": {"a": 6.923}, "sites": [["Rb", "4a", 0, 0, 0], ["B", "4b", 0.5, 0.5, 0.5], ["H", "16e", 0.3981, 0.3981, 0.3981]], "relaxed_in": "r²SCAN0", "starting_structure": "a calculated one from the Materials Project"}, "notes_on_the_results": {"notes": ["Elastic constants in GPa (atoms relaxed under strains of about 1%): C₁₁ = 34.5, C₁₂ = 4.2, C₄₄ = 5.9.", "A polycrystal, by Hill's mean: bulk modulus 14.3 GPa, shear modulus 8.7 GPa, Young's modulus 21.7 GPa, Poisson's ratio 0.25.", "Held at r²SCAN0's lattice and not its own, and with its atoms relaxed, r²SCAN gives a bulk modulus of 14.6 GPa and a shear modulus of 8.7 GPa."]}, "run_times": {"this_calculation": ["r²SCAN relaxation in a fixed cell for the elastic constants, 3 runs (6 atoms, 6×6×6 k-mesh): from 9 s to 12 s (both of those: 3 steps) on 4 vCPUs (Intel Xeon), summing to 31 s.", "r²SCAN0 relaxation in a fixed cell for the elastic constants, 2 runs (6 atoms, 4×4×4 k-mesh, 2 steps): 6 to 7 s each on 16 vCPUs (AMD EPYC).", "r²SCAN single point for the elastic constants, 4 runs (6 atoms): from 6 s (4×4×4 k-mesh) to 10 s (6×6×6 k-mesh) on 4 vCPUs (Intel Xeon), summing to 29 s.", "Together these used 7.5 vCPU-minutes."]}}